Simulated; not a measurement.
{"material": "an amorphous solid of 43.1% SiO₂, 56.9% PbO by moles", "nominal_atomic_percent": {"O": 58.86, "Pb": 23.41, "Si": 17.73}, "how_its_cells_were_made": "The learned potential PET-MAD-S 1.6 cooled 6 melts of about 101 atoms (starting temperature 3800 to 4200 K) at 83 to 91 K/ps, with its pressure corrected to DFT's, to 45% of their starting temperature, and then to 300 K in a few ps. VASP, in r²SCAN+rVV10 without spin, then relaxed each glass's atoms and volume at 0 K. Springs kept the hot anions from pairing. So fast a quench leaves more disorder than a real glass has, and the composition may really crystallise or unmix.", "cell": "Number 5 of 6. One cell's values scatter about the glass's.", "atoms_in_the_cell": {"O": 60, "Pb": 24, "Si": 18}, "structure": {"method": "A learned potential's quench, last relaxed in r²SCAN+rVV10 by our DFT code.", "cubic_cell_side_angstrom": 11.956, "positions_angstrom": {"O": [[10.19, 8.71, 3.08], [2.18, 2.14, 5.45], [0.21, 11.88, 7.36], [9.99, 3.97, 8.85], [2.29, 2.99, 0.73], [3.22, 0.62, 3.48], [8.53, 7.9, 7.8], [4.73, 5.12, 7.78], [1.76, 9.1, 9.54], [3.7, 9.79, 7.43], [9.76, 0.76, 8.19], [7.04, 9.07, 10.94], [9.54, 5.14, 6.48], [3.55, 2.57, 10.36], [5.83, 7.91, 3.35], [5.66, 2.55, 7.42], [4.81, 0.14, 6.81], [9.07, 3.92, 4.17], [5.95, 0.58, 9.12], [9.32, 9.31, 9.81], [6.3, 5.07, 1.99], [0.58, 7.27, 3.32], [3.01, 6.97, 7.56], [0.64, 0.5, 4.08], [7.4, 0.49, 6.9], [10.64, 6.0, 4.35], [4.19, 9.56, 10.59], [2.51, 11.49, 5.81], [2.78, 11.67, 9.8], [7.72, 2.13, 10.28], [9.29, 10.03, 0.29], [5.35, 7.03, 6.12], [11.01, 7.02, 1.16], [9.71, 0.7, 5.52], [8.0, 11.51, 10.44], [5.4, 7.5, 8.76], [5.15, 6.78, 0.22], [10.98, 2.56, 2.5], [0.94, 4.65, 3.96], [11.19, 8.02, 8.59], [2.02, 10.26, 11.88], [2.24, 4.93, 10.92], [10.27, 11.63, 2.83], [4.54, 4.27, 0.13], [8.68, 2.73, 6.92], [3.72, 4.91, 5.17], [10.13, 10.19, 7.55], [2.11, 7.65, 0.42], [4.69, 10.13, 4.98], [7.53, 4.81, 8.12], [9.81, 6.56, 10.8], [9.13, 5.14, 1.16], [8.0, 6.33, 4.54], [0.89, 6.47, 5.88], [3.14, 9.42, 2.21], [11.27, 11.3, 9.82], [11.36, 4.78, 11.68], [0.45, 9.25, 1.73], [5.92, 0.63, 11.73], [3.7, 5.67, 2.23]], "Pb": [[3.28, 6.97, 10.53], [11.05, 10.92, 4.86], [1.21, 5.16, 1.18], [4.66, 11.03, 2.97], [11.51, 5.66, 9.47], [3.65, 0.81, 11.8], [6.9, 8.38, 5.27], [11.54, 9.25, 10.83], [7.63, 6.76, 9.6], [5.75, 3.72, 9.4], [3.02, 3.57, 3.54], [9.92, 2.09, 10.22], [8.81, 3.11, 2.11], [5.88, 4.49, 5.85], [11.93, 0.68, 1.81], [5.46, 8.94, 0.64], [3.75, 7.3, 3.94], [2.07, 1.02, 7.99], [5.65, 9.73, 8.82], [2.24, 4.84, 6.81], [1.48, 8.67, 7.26], [8.72, 10.25, 2.38], [7.63, 6.79, 2.27], [11.25, 2.75, 4.69]], "Si": [[3.11, 3.67, 11.47], [6.88, 0.75, 10.48], [2.16, 0.73, 4.69], [4.63, 6.74, 7.55], [8.92, 4.17, 7.63], [0.31, 6.08, 4.44], [8.37, 10.0, 10.93], [1.99, 9.1, 1.13], [11.45, 8.06, 2.36], [8.89, 1.14, 6.81], [5.98, 0.99, 7.53], [9.26, 5.37, 4.88], [3.97, 10.81, 6.23], [2.68, 10.15, 10.35], [10.25, 5.86, 0.25], [10.91, 11.47, 8.28], [4.95, 5.45, 1.2], [9.78, 8.77, 8.31]]}}, "density": {"method": "The volume that VASP's r²SCAN+rVV10 gave after the learned potential's quench.", "known_error": "It was 4% from the measured density (root mean square) in 45 oxide glasses and dense films.", "g_per_cm3": 6.26}, "thermal_conductivity": {"method": "Calculated by the harmonic theory of Allen and Feldman, in r²SCAN+rVV10 without spin, by our plane-wave PAW DFT code. That relaxed the cell's atoms again at its volume, to 0.003 eV/Å, and found its force constants by perturbation theory, at 500 eV and Γ. They were interpolated to 4×4×4 wavevectors, with the long-ranged forces of the Born charges. A mode's diffusivity sums its couplings to the others by the heat flux, and we gave that sum's delta function a Gaussian's standard deviation of 1 meV, which is four spacings of the lower half of the modes. The modes have Bose–Einstein statistics, and the structure is frozen at every temperature. Anharmonicity, the long free paths of sound waves, any electrons' heat and a film's interfaces are left out.", "known_error": "It usually reads low, and it failed its check on films. For about 55 bulk oxide glasses at room temperature, it gave a median 0.8 of the measured value, and 0.65 to 1.1 for eight in ten. About a quarter of those were measured as diffusivities, which we multiplied by our own heat capacities. For 19 oxide and nitride films the median was 0.8 too, but that range was 0.5 to 1.6, and it predicted the changes between one laboratory's films no better than assuming none. In–Zn and In–Ga–Zn oxides read 0.45 to 0.75, and no oxide of Hf or Zr could be checked. Other temperatures are nearly unchecked, and the cold values can be much lower still, as Si₃N₄'s was at 100 K.", "at_300_k_w_per_m_k": 0.384, "along_x_y_and_z_at_300_k_w_per_m_k": [0.408, 0.379, 0.366], "by_temperature_w_per_m_k": {"100 K": 0.228, "150 K": 0.289, "200 K": 0.331, "250 K": 0.362, "300 K": 0.384, "400 K": 0.415, "500 K": 0.433, "600 K": 0.445}}, "dielectric_response": {"method": "Perturbation theory in r²SCAN+rVV10 by our DFT code, on a shifted 2×2×2 mesh, with the ions' part from the harmonic modes at Γ. One soft mode can dominate that part in a cell.", "known_error": "These weren't themselves checked against measurements. In 356 oxide cells both constants were a median 2% above those of a method in VASP, whose static constant erred by about 25% against measured oxides. That one was 1.6 to 1.8 times too high for five of nine films with much La or Zr, and only 0.4 to 0.6 of the four highest measured constants, those of Nb₂O₅, SrTa₂O₆, LaLuO₃ and a bismuth borate.", "electronic_dielectric_constant": 3.73, "static_dielectric_constant": 14.9, "mean_born_charges_e": {"O": -2.14, "Pb": 2.83, "Si": 3.35}}, "run_times": ["r²SCAN+rVV10 relaxation, perturbation theory with a field and Allen–Feldman sums in our DFT code (102 atoms): 817 s on 16 vCPUs (AMD EPYC)."]}